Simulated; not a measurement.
{"formula": "Zn2Mn(AsO4)2", "space_group": "P-1", "property": "band gap", "method": {"name": "HSE06, without phonons or spin–orbit coupling", "program": "dft", "known_error": "In our tests on eight chalcogenides of divalent manganese, HSE06 missed the measured gap by 0.3 eV on average, and was about 1 eV too narrow in the one oxide."}, "notes": ["Whether the gap is direct is judged in the zone of the magnetic cell, which is twice as large as the crystal's primitive cell and folds its bands.", "Excitations within a partly filled d shell can absorb light far below this gap.", "The remaining notes are on the crystal's structure and ground state.", "r²SCAN+U can choose the wrong magnetic order, or give one to a crystal that really has none."], "values": {"band_gap_eV": 3.07, "gap_type": "direct", "least_direct_gap_eV": 3.07, "sizes_of_the_largest_moments_within_atomic_spheres_μB": {"Mn": 4.15}}, "structure": {"cell": {"a": 5.291, "b": 5.272, "c": 6.626, "alpha": 73.4, "beta": 87.52, "gamma": 66.02}, "sites": [["Zn", "2i", 0.2846, 0.233, 0.3101], ["Mn", "1a", 0, 0, 0], ["As", "2i", 0.3515, 0.3843, 0.7772], ["O", "2i", 0.1079, 0.723, 0.6786], ["O", "2i", 0.2451, 0.217, 0.0009], ["O", "2i", 0.3378, 0.607, 0.1781], ["O", "2i", 0.3999, 0.1733, 0.6149]], "relaxed_in": "r²SCAN+U (U = 1.7 eV on Mn)", "starting_structure": "a calculated one from the Open Quantum Materials Database"}, "ground_state": {"method": "r²SCAN+U", "program": "dft", "energy_above_hull_meV_per_atom": 9, "band_gap_eV": 1.97, "magnetic_order": "antiferromagnetic"}, "run_times": {"this_property": ["HSE06 single point with band energies (26 atoms, 24 k-points, bands at 5 k-points, spin-polarised): 76 s on 16 vCPUs (AMD EPYC)."]}}